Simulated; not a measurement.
{"formula": "Mg3HgSe4", "space_group": "P-43m", "property": "point defect", "of": {"defect": "F on Se's site"}, "method": {"name": "HSE06 supercell at one k-point, with the atoms held where r²SCAN+rVV10 left them after a search in PBEsol, and corrected for its size", "program": "VASP 6.6.1, with our DFT code for the band gap and the permittivities, and pydefect 0.10.1 for the correction"}, "notes": ["Charges from +1 to −1 were calculated, in a supercell of 48 atoms whose images lie 10.4 Å apart. There, at one mean-value k-point, away from Γ, VASP relaxed 13 defect structures with PBEsol, and then, with r²SCAN+rVV10, the best at each charge that the defect held. A relaxation stops, often at its first step in the second functional, once it is predicted to gain under 4 meV more in the first or 8 meV in the second, and that gain is counted. One that runs out of steps may have up to 50 meV left. The size correction (after Kumagai and Oba) uses a static permittivity of 9.2.", "Only the nearest neighbours are listed, so longer bonds may be left out.", "The remaining notes are on the crystal's structure and ground state.", "The gap in r²SCAN+rVV10 is typically 20 to 30% too narrow, by our tests.", "With spin–orbit coupling a gap in r²SCAN+rVV10 is usually too narrow, so it needn't be nearer the real one than the gap without."], "caution": "Some of these results are doubtful; see the notes after them.", "structure": {"cell": {"a": 5.979}, "sites": [["Mg", "3c", 0, 0.5, 0.5], ["Hg", "1a", 0, 0, 0], ["Se", "4e", 0.2575, 0.2575, 0.2575]], "relaxed_in": "r²SCAN+rVV10", "starting_structure": "a calculated one, made by putting other elements into a structure from the Materials Project or the Crystallography Open Database and relaxing it with the learned potential PET-OMat"}, "values": {"host_band_gap_eV": 2.33, "stable_charges": [1, -1], "transition_levels": [{"charges": "+1/-1", "above_valence_band_eV": 1.98, "below_conduction_band_eV": 0.35}]}, "ground_state": {"method": "r²SCAN+rVV10", "program": "our DFT code", "energy_above_hull_meV_per_atom": 31, "magnetic_order": "none"}, "notes_on_the_results": {"notes": ["VASP then ran HSE06 on three of the defect's structures and on the perfect cell, with the atoms held. Those are the states that were stable in r²SCAN or might become so, and the hybrid hasn't tested any other charge. The valence-band top is the perfect cell's highest level, moved by r²SCAN's step from its k-point to the true top, and the gap of 2.3 eV is HSE06's by our DFT code. These values leave out spin–orbit coupling, which narrows the ground state's gap by 0.12 eV.", "As the Fermi level rises through the gap, the defect's charge goes from +1 to −1. (+1/−1) lies 1.98 eV above the valence-band top and 0.35 eV below the conduction-band bottom. It takes more than one electron at once (negative U), and there the charge 0 lies 0.32 eV higher by a hydrogen-like estimate.", "Counting from the valence-band top, the study from r²SCAN+rVV10's energies, in the same gap, has (+1/−1) at 1.75 eV.", "At a charge of +1, it has 2 Mg at 1.92 Å, where Se had 3 Mg at 2.56 Å and 1 Hg at 2.67 Å (of which 1 Mg is now 3.75 Å away and 1 Hg is now 3.76 Å away), and lies 0.8 Å off the site. At a charge of −1, it has 2 Mg at 1.89 Å, where Se had 3 Mg at 2.56 Å and 1 Hg at 2.67 Å (of which 1 Mg is now 3.72 Å away and 1 Hg is now 3.02 Å away), and lies 1.5 Å off the site, and one Hg atom has moved 1.3 Å towards the defect's site.", "Another form of this crystal is 1 meV per atom lower, so this one may be unstable to a distortion that this supercell can't hold."], "on_the_method": {"known_error": "Twenty donors' levels were 0.13 eV from measured ones on average, but the eight deeper than 0.1 eV were 0.3 off and the worst 1.2."}}, "run_times": {"this_property": ["Our DFT code, r²SCAN single point, 2 runs (8 atoms): 7 s (54 k-points) and 8 s (256 k-points) on 4 vCPUs.", "Our DFT code, r²SCAN single point with band energies, 2 runs (8 atoms, 54 k-points): 6 s (bands at 2 k-points) and 9 s (bands at 19 k-points) on 4 vCPUs.", "Our DFT code, HSE06 single point (8 atoms, 54 k-points): 16 s on 16 vCPUs (AMD EPYC).", "Our DFT code, r²SCAN single point with band energies (8 atoms, 5×5×5 k-mesh, bands at 4 k-points): 8 s on 4 vCPUs (Intel Xeon 6975P-C).", "Our DFT code, r²SCAN DFPT Γ-point phonons, permittivity and Born charges with their ground state (8 atoms, 5×5×5 k-mesh, further k-points of its own for the field's response): 93 s on 4 vCPUs (Intel Xeon 6975P-C).", "pydefect, finite-size charge corrections, 17 runs: 2 to 3 s each on 4 vCPUs (AMD EPYC), summing to 47 s.", "Its runs, timed or not, include those on the perfect crystal, and the semilocal search for the defect's structures."]}}